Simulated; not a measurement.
{"series": "Ru(acac)2(CO)2* (acac is acetylacetonate, C5H7O2), on the clean faces of conductors", "what_changes": "the face", "about": "These values are gathered from the members' own records, and the series may have further members that aren't given here. A pair of members is compared in the methods that have both. The methods disagree on it if two put it in opposite orders, each by more than any stated margin, and it's otherwise too close to tell if one is within that margin. Signs are counted likewise. A percentage is null where the mean size is within the margin. Agreement between methods doesn't show that they're right.", "quantities": [{"quantity": "the energy of Ru(acac)2(CO)2(g) → Ru(acac)2(CO)2*, in eV", "methods_and_checks": ["Plane-wave PAW DFT. rev-vdW-DF2 made the structures and vibrations, from starts that learned potentials proposed, and r²SCAN+rVV10, optB88-vdW and RPBE are single points on those structures. optB88-vdW is close kin to rev-vdW-DF2, so their agreement shows little, and RPBE has no dispersion, so it binds large fragments too weakly. A star marks what is adsorbed. Each fragment is alone in its cell on a clean face, where a film that grows is crowded and rough. Energies are electronic, with no zero-point energy unless they say so. Against 9 binding energies of H, O and small molecules on Ru, Rh and Ir, derived from measurements, the mean absolute error was 0.33 eV (29% of the mean size) in rev-vdW-DF2, 0.49 (43%) in r²SCAN+rVV10, 0.33 (29%) in optB88-vdW and 0.29 (25%) in RPBE. In rev-vdW-DF2, all of them were too strong. RPBE's error is mostly that of NH₃ and two alkanes, which it binds too weakly or not at all. In rev-vdW-DF2, 7 differences between them of over 0.2 eV (0.61 on average) were 25% off, and 100% had the right sign. So rev-vdW-DF2 missed our pass mark (0.2 eV and 25%, with differences under 50% off and 85% right in sign). Trends between faces are barely tested. No measured case had a halogen, a precursor or a large ligand, or was on Mo or a compound. In all 26 whole reactions that were checked against tabulated enthalpies (of metal halides, carbonyls and RuO₄), all four methods put the way from the gaseous precursor to the film too far uphill, by a mean 1.6 to 1.9 eV a molecule (47% to 57% of the mean size). Their spread doesn't show this error, and how it's shared among the steps is unknown."], "members": [{"member": "CsCl-type RuSi(110)", "rev-vdW-DF2": -1.09, "r²SCAN+rVV10": -1.26, "optB88-vdW": -1.13, "RPBE": 1.85}, {"member": "Ru(0001)", "rev-vdW-DF2": -2.88, "r²SCAN+rVV10": -3.7, "optB88-vdW": -2.76, "RPBE": 0.52}, {"member": "Ru(10-11)", "rev-vdW-DF2": -4.57, "r²SCAN+rVV10": -5.49, "optB88-vdW": -4.29, "RPBE": -0.22}, {"member": "Ru(10-15)", "note": "In DFT 1 of its 5 starts didn't stay whole, and the lowest of those became Ru(acac)2(CO)* + CO*, so this minimum may be a high and short-lived one, whose energy is no guide to how strongly the face binds it.", "rev-vdW-DF2": -3.62, "r²SCAN+rVV10": -4.27, "optB88-vdW": -3.53, "RPBE": -0.35}, {"member": "RuAl(100)", "rev-vdW-DF2": -4.51, "r²SCAN+rVV10": -4.46, "optB88-vdW": -4.86, "RPBE": -2.2}, {"member": "RuAl(110)", "rev-vdW-DF2": -3.11, "r²SCAN+rVV10": -3.69, "optB88-vdW": -3.01, "RPBE": 0.2}], "agreement": {"margin": 0.05, "all methods but RPBE": {"on_each_member's_sign": {"agree": 6, "disagree": 0}, "on_each_pair's_order": {"agree": 13, "disagree": 1, "too_close_to_tell": 1}}, "all methods": {"on_each_member's_sign": {"agree": 3, "disagree": 3}, "on_each_pair's_order": {"agree": 12, "disagree": 2, "too_close_to_tell": 1}}, "r²SCAN+rVV10 against rev-vdW-DF2": {"on_each_member's_sign": {"agree": 6, "disagree": 0}, "on_each_pair's_order": {"agree": 14, "disagree": 0, "too_close_to_tell": 1}, "mean_difference": -0.515, "mean_absolute_difference_as_percent_of_the_mean_size": 16.1, "mean_absolute_difference_in_changes_between_members_as_percent_of_their_mean_size": 30.1}, "optB88-vdW against rev-vdW-DF2": {"on_each_member's_sign": {"agree": 6, "disagree": 0}, "on_each_pair's_order": {"agree": 14, "disagree": 1}, "mean_difference": 0.0333, "mean_absolute_difference_as_percent_of_the_mean_size": 5.0, "mean_absolute_difference_in_changes_between_members_as_percent_of_their_mean_size": 16.0}, "RPBE against rev-vdW-DF2": {"on_each_member's_sign": {"agree": 3, "disagree": 3}, "on_each_pair's_order": {"agree": 13, "disagree": 2}, "mean_difference": 3.26, "mean_absolute_difference_as_percent_of_the_mean_size": 99.0, "mean_absolute_difference_in_changes_between_members_as_percent_of_their_mean_size": 51.0}}}]}